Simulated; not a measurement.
{"formula": "InSbTe2", "space_group": "R3m", "property": "Mössbauer parameters", "of": {"nucleus": "121Sb"}, "method": {"name": "r²SCAN+rVV10", "program": "dft", "known_error": "In our tests its isomer shifts missed 16 measured ones by 0.5 mm/s on average, and its quadrupole couplings missed 83 measured ones of various elements, three of them Sb's, by 10% in the median."}, "notes": ["The parameters are for atoms at rest. Velocities are for the γ ray of 37.13 keV. The coupling is eQVzz, for the ground level's tabulated quadrupole moment Q of −543 mb (Stone, IAEA, INDC(NDS)-0833, 2021).", "The isomer shift is against InSb, from the density at the nucleus by a straight line that is fitted to the measured shifts of 16 sites. In our tests that line put InSb itself at +0.47 mm/s, and not at zero. How well it ranks similar crystals hasn't been tested.", "Spin–orbit coupling is left out, which can move the gradients at and beside In, Sb and Te. In our tests it moved some heavy elements' by next to nothing, and Bi's in Bi₂Se₃ by over half."], "caution": "Some of these results are doubtful; see the notes after them.", "values": {"sites": {"Sb": {"isomer_shift_mm_per_s": -6.32, "quadrupole_coupling_mm_per_s": -0.19, "Vzz_1e21_V_per_m2": 0.42, "asymmetry": 0, "Vzz_axis": "along c"}}}, "structure": {"cell": {"a": 4.329, "c": 24.197}, "sites": [["In", "3a", 0, 0, 0], ["Sb", "3a", 0, 0, 0.1735], ["Te", "3a", 0, 0, 0.5848], ["Te", "3a", 0, 0, 0.7681]], "relaxed_in": "r²SCAN+rVV10", "starting_structure": "a calculated one from the Alexandria database"}, "ground_state": {"method": "r²SCAN+rVV10", "program": "dft", "energy_above_hull_meV_per_atom": 135, "magnetic_order": "none"}, "notes_on_the_results": {"notes": ["At Sb, a coarser mesh of k-points changes the quadrupole coupling by 0.01 mm/s.", "By Löwdin's projections, Sb's valence shell holds 1.93 s and 2.74 p electrons, of which the p orbital along the axis of Vzz holds 0.90 electrons, and the two across it 0.92 each on average. These counts move charge from anions to cations, so they compare only between sites with like neighbours, and to about 0.03 electron. In our tests an imbalance of under 0.2 electron followed the gradient poorly. In a few test crystals an s electron was worth about −19 mm/s of shift, and a p electron +1.", "The remaining notes are on the crystal's structure and ground state.", "Another structure of this formula, one built by analogy with a form of TlSbTe₂, in space group R-3m, lies 47 meV per atom below the crystal."]}, "run_times": {"this_property": ["r²SCAN+rVV10 single point with electric field gradients, 2 runs (4 atoms): 16 s (3,200 k-points) and 27 s (8,788 k-points) on 16 vCPUs (AMD EPYC).", "r²SCAN+rVV10 single point (4 atoms, 2,025 k-points): 42 s on 4 vCPUs (AMD EPYC).", "Together these used 14 vCPU-minutes."]}}